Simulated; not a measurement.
{"series": "Responses to fields and strains: AlN with 2n Zn on cation sites and n V on cation sites, in a cell of 48 formula units, stress-free", "what_changes": "the number n", "about": "These values are gathered from the members' own records, and the series may have further members that aren't given here. A pair of members is compared in the methods that have both. The methods disagree on it if two put it in opposite orders, each by more than any stated margin, and it's otherwise too close to tell if one is within that margin. Signs are counted likewise. A percentage is null where the mean size is within the margin. Agreement between methods doesn't show that they're right.", "quantities": [{"quantity": "the wurtzite phase's static permittivity along c", "methods_and_checks": ["DFT, for one domain at 0 K, from structures that the learned potential PET-MAD proposed. Each functional has its own relaxations. Against measurements, the static permittivity of stress-free cells in r²SCAN+rVV10 had errors of −35 to +15% (9 values) in AlN and its alloys."], "members": [{"member": "n = 0 (Al48N48)", "r²SCAN+rVV10": 9.15, "r²SCAN": 9.17, "PBEsol": 9.79, "LDA": 9.53, "HSE06": 9.15}, {"member": "n = 1 (Al45Zn2VN48)", "r²SCAN+rVV10": 9.93, "r²SCAN": 9.96, "PBEsol": 10.7, "LDA": 10.41, "HSE06": 9.88}, {"member": "n = 2 (Al42Zn4V2N48)", "r²SCAN+rVV10": 10.24, "r²SCAN": 10.27, "PBEsol": 11.03, "LDA": 10.73, "HSE06": 10.19}, {"member": "n = 4 (Al36Zn8V4N48)", "note": "Its own record lists a doubt. In r²SCAN+rVV10, r²SCAN, PBEsol and LDA the wurtzite phase's gap is under 0.6 eV, where a functional's error in the gap can weigh heavily on the responses.", "r²SCAN+rVV10": 11.54, "r²SCAN": 11.6, "PBEsol": 12.54, "LDA": 12.22, "HSE06": 11.35}, {"member": "n = 6 (Al30Zn12V6N48)", "note": "No value in r²SCAN+rVV10. Its gap is under 0.3 eV, so no response was calculated.", "HSE06": 13.13}, {"member": "n = 8 (Al24Zn16V8N48)", "note": "No value in r²SCAN+rVV10. Its gap is under 0.3 eV, so no response was calculated.", "HSE06": 14.48}], "agreement": {"margin": 0.05, "all methods": {"on_each_member's_sign": {"agree": 4, "disagree": 0}, "on_each_pair's_order": {"agree": 6, "disagree": 0}}, "r²SCAN+rVV10 against HSE06": {"on_each_member's_sign": {"agree": 4, "disagree": 0}, "on_each_pair's_order": {"agree": 6, "disagree": 0}, "mean_difference": 0.0725, "mean_absolute_difference_as_percent_of_the_mean_size": 0.7, "mean_absolute_difference_in_changes_between_members_as_percent_of_their_mean_size": 8.2}, "r²SCAN against HSE06": {"on_each_member's_sign": {"agree": 4, "disagree": 0}, "on_each_pair's_order": {"agree": 6, "disagree": 0}, "mean_difference": 0.107, "mean_absolute_difference_as_percent_of_the_mean_size": 1.1, "mean_absolute_difference_in_changes_between_members_as_percent_of_their_mean_size": 10.0}, "PBEsol against HSE06": {"on_each_member's_sign": {"agree": 4, "disagree": 0}, "on_each_pair's_order": {"agree": 6, "disagree": 0}, "mean_difference": 0.872, "mean_absolute_difference_as_percent_of_the_mean_size": 8.6, "mean_absolute_difference_in_changes_between_members_as_percent_of_their_mean_size": 24.2}, "LDA against HSE06": {"on_each_member's_sign": {"agree": 4, "disagree": 0}, "on_each_pair's_order": {"agree": 6, "disagree": 0}, "mean_difference": 0.58, "mean_absolute_difference_as_percent_of_the_mean_size": 5.7, "mean_absolute_difference_in_changes_between_members_as_percent_of_their_mean_size": 21.4}}}, {"quantity": "the wurtzite phase's e33, in C/m²", "methods_and_checks": ["DFT, for one domain at 0 K, from structures that the learned potential PET-MAD proposed. Each functional has its own relaxations. Against measurements, the constants e of stress-free cells in r²SCAN+rVV10 had errors of −13 to +24% (14 values) in AlN and its alloys."], "members": [{"member": "n = 0 (Al48N48)", "r²SCAN+rVV10": 1.51, "r²SCAN": 1.46, "PBEsol": 1.59, "LDA": 1.64, "HSE06": 1.53}, {"member": "n = 1 (Al45Zn2VN48)", "r²SCAN+rVV10": 1.5, "r²SCAN": 1.45, "PBEsol": 1.59, "LDA": 1.65, "HSE06": 1.51}, {"member": "n = 2 (Al42Zn4V2N48)", "r²SCAN+rVV10": 1.41, "r²SCAN": 1.36, "PBEsol": 1.5, "LDA": 1.57, "HSE06": 1.4}, {"member": "n = 4 (Al36Zn8V4N48)", "note": "Its own record lists a doubt. In r²SCAN+rVV10, r²SCAN, PBEsol and LDA the wurtzite phase's gap is under 0.6 eV, where a functional's error in the gap can weigh heavily on the responses.", "r²SCAN+rVV10": 1.39, "r²SCAN": 1.33, "PBEsol": 1.48, "LDA": 1.55, "HSE06": 1.34}, {"member": "n = 6 (Al30Zn12V6N48)", "note": "No value in r²SCAN+rVV10. Its gap is under 0.3 eV, so no response was calculated.", "HSE06": 1.27}, {"member": "n = 8 (Al24Zn16V8N48)", "note": "No value in r²SCAN+rVV10. Its gap is under 0.3 eV, so no response was calculated.", "HSE06": 1.27}], "agreement": {"margin": 0.015, "all methods": {"on_each_member's_sign": {"agree": 4, "disagree": 0}, "on_each_pair's_order": {"agree": 5, "disagree": 0, "too_close_to_tell": 1}}, "r²SCAN+rVV10 against HSE06": {"on_each_member's_sign": {"agree": 4, "disagree": 0}, "on_each_pair's_order": {"agree": 5, "disagree": 0, "too_close_to_tell": 1}, "mean_difference": 0.0075, "mean_absolute_difference_as_percent_of_the_mean_size": 1.6, "mean_absolute_difference_in_changes_between_members_as_percent_of_their_mean_size": 33.8}, "r²SCAN against HSE06": {"on_each_member's_sign": {"agree": 4, "disagree": 0}, "on_each_pair's_order": {"agree": 5, "disagree": 0, "too_close_to_tell": 1}, "mean_difference": -0.045, "mean_absolute_difference_as_percent_of_the_mean_size": 3.1, "mean_absolute_difference_in_changes_between_members_as_percent_of_their_mean_size": 29.4}, "PBEsol against HSE06": {"on_each_member's_sign": {"agree": 4, "disagree": 0}, "on_each_pair's_order": {"agree": 5, "disagree": 0, "too_close_to_tell": 1}, "mean_difference": 0.095, "mean_absolute_difference_as_percent_of_the_mean_size": 6.6, "mean_absolute_difference_in_changes_between_members_as_percent_of_their_mean_size": 38.2}, "LDA against HSE06": {"on_each_member's_sign": {"agree": 4, "disagree": 0}, "on_each_pair's_order": {"agree": 5, "disagree": 0, "too_close_to_tell": 1}, "mean_difference": 0.157, "mean_absolute_difference_as_percent_of_the_mean_size": 10.9, "mean_absolute_difference_in_changes_between_members_as_percent_of_their_mean_size": 48.5}}}, {"quantity": "the wurtzite phase's d33 with its plane clamped, in pm/V", "methods_and_checks": ["DFT, for one domain at 0 K, from structures that the learned potential PET-MAD proposed. Each functional has its own relaxations. Against measurements, the constants d of stress-free cells in r²SCAN+rVV10 had errors of −22 to +28% (9 values) in AlN and its alloys."], "members": [{"member": "n = 0 (Al48N48)", "r²SCAN+rVV10": 3.92, "r²SCAN": 3.81, "PBEsol": 4.48, "LDA": 4.43, "HSE06": 4.02}, {"member": "n = 1 (Al45Zn2VN48)", "r²SCAN+rVV10": 4.06, "r²SCAN": 3.94, "PBEsol": 4.68, "LDA": 4.65, "HSE06": 4.12}, {"member": "n = 2 (Al42Zn4V2N48)", "r²SCAN+rVV10": 3.93, "r²SCAN": 3.8, "PBEsol": 4.52, "LDA": 4.51, "HSE06": 3.93}, {"member": "n = 4 (Al36Zn8V4N48)", "note": "Its own record lists a doubt. In r²SCAN+rVV10, r²SCAN, PBEsol and LDA the wurtzite phase's gap is under 0.6 eV, where a functional's error in the gap can weigh heavily on the responses.", "r²SCAN+rVV10": 4.08, "r²SCAN": 3.91, "PBEsol": 4.69, "LDA": 4.68, "HSE06": 3.98}, {"member": "n = 6 (Al30Zn12V6N48)", "note": "No value in r²SCAN+rVV10. Its gap is under 0.3 eV, so no response was calculated.", "HSE06": 4.21}, {"member": "n = 8 (Al24Zn16V8N48)", "note": "No value in r²SCAN+rVV10. Its gap is under 0.3 eV, so no response was calculated.", "HSE06": 4.81}], "agreement": {"margin": 0.05, "all methods": {"on_each_member's_sign": {"agree": 4, "disagree": 0}, "on_each_pair's_order": {"agree": 2, "disagree": 1, "too_close_to_tell": 3}}, "r²SCAN+rVV10 against HSE06": {"on_each_member's_sign": {"agree": 4, "disagree": 0}, "on_each_pair's_order": {"agree": 2, "disagree": 0, "too_close_to_tell": 4}, "mean_difference": -0.015, "mean_absolute_difference_as_percent_of_the_mean_size": 1.6, "mean_absolute_difference_in_changes_between_members_as_percent_of_their_mean_size": 108.2}, "r²SCAN against HSE06": {"on_each_member's_sign": {"agree": 4, "disagree": 0}, "on_each_pair's_order": {"agree": 2, "disagree": 0, "too_close_to_tell": 4}, "mean_difference": -0.147, "mean_absolute_difference_as_percent_of_the_mean_size": 3.7, "mean_absolute_difference_in_changes_between_members_as_percent_of_their_mean_size": 77.0}, "PBEsol against HSE06": {"on_each_member's_sign": {"agree": 4, "disagree": 0}, "on_each_pair's_order": {"agree": 2, "disagree": 0, "too_close_to_tell": 4}, "mean_difference": 0.58, "mean_absolute_difference_as_percent_of_the_mean_size": 14.5, "mean_absolute_difference_in_changes_between_members_as_percent_of_their_mean_size": 127.9}, "LDA against HSE06": {"on_each_member's_sign": {"agree": 4, "disagree": 0}, "on_each_pair's_order": {"agree": 2, "disagree": 1, "too_close_to_tell": 3}, "mean_difference": 0.555, "mean_absolute_difference_as_percent_of_the_mean_size": 13.8, "mean_absolute_difference_in_changes_between_members_as_percent_of_their_mean_size": 150.8}}}, {"quantity": "the wurtzite phase's thickness coupling kt², in %", "methods_and_checks": ["DFT, for one domain at 0 K, from structures that the learned potential PET-MAD proposed. Each functional has its own relaxations. Against measurements, the coupling of stress-free cells in r²SCAN+rVV10 had errors of −4 to +94% (7 values) in AlN and its alloys."], "members": [{"member": "n = 0 (Al48N48)", "r²SCAN+rVV10": 6.8, "r²SCAN": 6.4, "PBEsol": 7.6, "LDA": 7.9, "HSE06": 7.1}, {"member": "n = 1 (Al45Zn2VN48)", "r²SCAN+rVV10": 6.5, "r²SCAN": 6.1, "PBEsol": 7.3, "LDA": 7.7, "HSE06": 6.6}, {"member": "n = 2 (Al42Zn4V2N48)", "r²SCAN+rVV10": 5.8, "r²SCAN": 5.4, "PBEsol": 6.5, "LDA": 6.9, "HSE06": 5.8}, {"member": "n = 4 (Al36Zn8V4N48)", "note": "Its own record lists a doubt. In r²SCAN+rVV10, r²SCAN, PBEsol and LDA the wurtzite phase's gap is under 0.6 eV, where a functional's error in the gap can weigh heavily on the responses.", "r²SCAN+rVV10": 5.2, "r²SCAN": 4.8, "PBEsol": 5.9, "LDA": 6.3, "HSE06": 5.0}, {"member": "n = 6 (Al30Zn12V6N48)", "note": "No value in r²SCAN+rVV10. Its gap is under 0.3 eV, so no response was calculated.", "HSE06": 4.4}, {"member": "n = 8 (Al24Zn16V8N48)", "note": "No value in r²SCAN+rVV10. Its gap is under 0.3 eV, so no response was calculated.", "HSE06": 4.5}], "agreement": {"margin": 0.15, "all methods": {"on_each_member's_sign": {"agree": 4, "disagree": 0}, "on_each_pair's_order": {"agree": 6, "disagree": 0}}, "r²SCAN+rVV10 against HSE06": {"on_each_member's_sign": {"agree": 4, "disagree": 0}, "on_each_pair's_order": {"agree": 6, "disagree": 0}, "mean_difference": -0.05, "mean_absolute_difference_as_percent_of_the_mean_size": 2.4, "mean_absolute_difference_in_changes_between_members_as_percent_of_their_mean_size": 22.5}, "r²SCAN against HSE06": {"on_each_member's_sign": {"agree": 4, "disagree": 0}, "on_each_pair's_order": {"agree": 6, "disagree": 0}, "mean_difference": -0.45, "mean_absolute_difference_as_percent_of_the_mean_size": 7.3, "mean_absolute_difference_in_changes_between_members_as_percent_of_their_mean_size": 22.5}, "PBEsol against HSE06": {"on_each_member's_sign": {"agree": 4, "disagree": 0}, "on_each_pair's_order": {"agree": 6, "disagree": 0}, "mean_difference": 0.7, "mean_absolute_difference_as_percent_of_the_mean_size": 11.4, "mean_absolute_difference_in_changes_between_members_as_percent_of_their_mean_size": 16.9}, "LDA against HSE06": {"on_each_member's_sign": {"agree": 4, "disagree": 0}, "on_each_pair's_order": {"agree": 6, "disagree": 0}, "mean_difference": 1.08, "mean_absolute_difference_as_percent_of_the_mean_size": 17.6, "mean_absolute_difference_in_changes_between_members_as_percent_of_their_mean_size": 21.1}}}, {"quantity": "the wurtzite phase's C33, in GPa", "methods_and_checks": ["DFT, for one domain at 0 K, from structures that the learned potential PET-MAD proposed. Each functional has its own relaxations. Against measurements, the stiffness of stress-free cells in r²SCAN+rVV10 had errors of −16 to +14% (19 values) in AlN and its alloys."], "members": [{"member": "n = 0 (Al48N48)", "r²SCAN+rVV10": 384.0, "r²SCAN": 384.0, "PBEsol": 354.0, "LDA": 371.0, "HSE06": 381.0}, {"member": "n = 1 (Al45Zn2VN48)", "r²SCAN+rVV10": 369.0, "r²SCAN": 368.0, "PBEsol": 339.0, "LDA": 355.0, "HSE06": 365.0}, {"member": "n = 2 (Al42Zn4V2N48)", "r²SCAN+rVV10": 360.0, "r²SCAN": 359.0, "PBEsol": 331.0, "LDA": 348.0, "HSE06": 356.0}, {"member": "n = 4 (Al36Zn8V4N48)", "note": "Its own record lists a doubt. In r²SCAN+rVV10, r²SCAN, PBEsol and LDA the wurtzite phase's gap is under 0.6 eV, where a functional's error in the gap can weigh heavily on the responses.", "r²SCAN+rVV10": 340.0, "r²SCAN": 339.0, "PBEsol": 315.0, "LDA": 331.0, "HSE06": 337.0}, {"member": "n = 6 (Al30Zn12V6N48)", "note": "No value in r²SCAN+rVV10. Its gap is under 0.3 eV, so no response was calculated.", "HSE06": 301.0}, {"member": "n = 8 (Al24Zn16V8N48)", "note": "No value in r²SCAN+rVV10. Its gap is under 0.3 eV, so no response was calculated.", "HSE06": 264.0}], "agreement": {"margin": 1.5, "all methods": {"on_each_member's_sign": {"agree": 4, "disagree": 0}, "on_each_pair's_order": {"agree": 6, "disagree": 0}}, "r²SCAN+rVV10 against HSE06": {"on_each_member's_sign": {"agree": 4, "disagree": 0}, "on_each_pair's_order": {"agree": 6, "disagree": 0}, "mean_difference": 3.5, "mean_absolute_difference_as_percent_of_the_mean_size": 1.0, "mean_absolute_difference_in_changes_between_members_as_percent_of_their_mean_size": 2.8}, "r²SCAN against HSE06": {"on_each_member's_sign": {"agree": 4, "disagree": 0}, "on_each_pair's_order": {"agree": 6, "disagree": 0}, "mean_difference": 2.75, "mean_absolute_difference_as_percent_of_the_mean_size": 0.8, "mean_absolute_difference_in_changes_between_members_as_percent_of_their_mean_size": 2.1}, "PBEsol against HSE06": {"on_each_member's_sign": {"agree": 4, "disagree": 0}, "on_each_pair's_order": {"agree": 6, "disagree": 0}, "mean_difference": -25.0, "mean_absolute_difference_as_percent_of_the_mean_size": 6.9, "mean_absolute_difference_in_changes_between_members_as_percent_of_their_mean_size": 11.3}, "LDA against HSE06": {"on_each_member's_sign": {"agree": 4, "disagree": 0}, "on_each_pair's_order": {"agree": 6, "disagree": 0}, "mean_difference": -8.5, "mean_absolute_difference_as_percent_of_the_mean_size": 2.4, "mean_absolute_difference_in_changes_between_members_as_percent_of_their_mean_size": 9.9}}}]}